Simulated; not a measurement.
{"material": "amorphous SiO₂/largely crystalline HfO₂ with an oxide layer of 50% Bi and 50% Sc, at 3.6×10¹⁴ cations/cm²", "family": "thinner and thicker dipole layers between amorphous silica and largely crystalline hafnia", "design": {"dopant": "Sc", "codopant": "Bi", "share": 50, "cations": 4}, "added_cations_1e14_per_cm2": {"Bi": 1.81, "Sc": 1.81}, "method": "Learned potentials made this structure. NEP89 quenched the two films, and PET-MAD relaxed them, and then, with every mass set to 25 u, melted the middle of the stack at 5000 K, held it at 3200 K for 4.5 ps, cooled it to 1400 K in 9 ps and then to 100 K, and relaxed it. r²SCAN at 500 eV (PAW, Γ point, dipole correction) then relaxed it for up to 12 steps, towards 0.12 eV/Å. Atoms tagged 0 stayed where the potentials put them, and those tagged 2 moved as one body. The undoped stacks' and crystalline oxides' values were calculated beforehand in the DFT code, with the same PAW files. A threshold shift is the vacuum step of a blank, which is the same stack with a layer of HfO₂, less this stack's. The blank's layer has as many cations as this one. What HSE06 adds to the blank is taken from a blank with eight. No cell was tested for whether bonds still join the silica to the hafnia.", "check_against_measurements": "At this dose the method failed its check. With La, Al and Y, mean shifts from the blank were 0.165 V off, where predicting no shift gives 0.166, though the three came out in the measured order. From the stack with no layer, which wasn't the check's zero, they were 0.05 V off. The measured values were interpolated or scaled from other doses, and the other elements and quantities are unchecked at this one. No measured shift was compared for Bi. Measured with Sc alone, in other stacks: −0.05 V for a whole film of its oxide, with fixed charge taken out (Adachi et al., ECS Transactions 11(4), 157, 2007).", "limits": "There is no silicon channel, gate metal or fixed charge, and the layer was put at the interface by hand. The potentials have no explicit long-range electrostatics. PET-MAD's energies favour large dipoles more than r²SCAN's do, so it probably exaggerates differences between layers. The slab's free faces can set its gap. The melt's height is fixed by an assumed volume for each oxide, which the added thickness mostly repeats.", "note": "This is one small glass. Its step scatters from glass to glass by 0.6 to 1.2 V, depending on the layer, so only the mean of many is a prediction. A state's shares are as the DFT code divides it among the atoms, and another division would give other shares.", "zero_of_the_shifts": "The blank only adds HfO₂ to HfO₂, which should shift nothing, yet its vacuum step lies 0.21 ± 0.05 V from that of the stack with no layer, for an unknown cause. So the zero of these shifts is unsure by about that much, and those from the blank were mostly more negative than the measured ones.", "threshold_shift_of_all_cells_V": {"mean": -0.332, "standard_error": 0.062, "cells": 126, "mean_from_the_stack_with_no_layer": -0.119}, "r2SCAN": {"vacuum_step_hafnia_less_silica_eV": -0.142, "slab_gap_eV": 2.995, "highest_filled_state_shares": {"O": 0.95, "Si": 0.0, "Hf": 0.05, "Sc": 0.0, "Bi": 0.0}, "lowest_empty_state_shares": {"O": 0.41, "Si": 0.0, "Hf": 0.02, "Sc": 0.05, "Bi": 0.51}, "threshold_shift_V": -1.261, "largest_force_left_eV_per_angstrom": 0.544, "dopants": {"Bi": {"effective_coordination_number": 3.46, "oxygen_bond_angstrom": 2.178, "share_of_its_oxygens_on_Si": 0.0, "share_of_its_oxygens_on_Hf": 1.0}, "Sc": {"effective_coordination_number": 4.17, "oxygen_bond_angstrom": 2.029, "share_of_its_oxygens_on_Si": 0.25, "share_of_its_oxygens_on_Hf": 0.75}}, "Si_O_Si_bridges": 48, "oxygens_on_one_Si": 1, "O_O_bonds": 0}, "structure_from_the_learned_potentials": {"cell_angstrom": [10.5, 10.5, 28.0], "elements": "O O O Si O Si Si Si Si O O O Si O O Si O O Si O Si O O Si O Si O Si O Si O O O O O Si O O Si O Si O O O O O O Si O O O O O O O Si O Si Si Si Si O Si O O O O O Si O O O O Hf O Hf Hf O O O O O O O O O Hf Hf O O O Hf O Hf O O O O Hf O Hf O O O Hf O Hf Hf O O O O Hf Hf Hf O Hf Hf O Hf O O O Hf Hf Hf O O O Hf O Hf O O O O O O O O Hf O O O O O Sc Sc O O O Bi O Bi", "tags": "1010011110010111110000110000100011111101010100100001000111101011010101002212212212222111212111222221221121112122122111121111221212211121211112221111111111", "positions_angstrom": [[2.863, 5.319, 10.237], [8.64, 5.703, 7.623], [2.15, 9.774, 9.24], [5.654, 4.928, 6.814], [6.681, 10.021, 8.923], [5.913, 0.947, 9.235], [0.607, 4.128, 11.91], [2.457, 6.336, 11.448], [1.615, 4.809, 9.296], [6.353, 4.644, 8.26], [8.553, 8.902, 7.505], [1.266, 2.716, 12.335], [1.719, 0.686, 8.604], [9.565, 4.09, 12.402], [8.314, 6.255, 11.956], [8.916, 10.476, 11.546], [4.475, 0.535, 9.939], [10.43, 0.449, 11.98], [2.967, 1.622, 6.035], [2.766, 3.223, 5.724], [8.082, 9.222, 9.002], [2.188, 3.916, 8.093], [7.931, 7.845, 9.854], [1.233, 1.314, 11.495], [8.873, 7.211, 5.476], [7.969, 4.474, 8.47], [9.904, 9.843, 5.464], [2.728, 4.519, 6.678], [3.712, 4.634, 14.99], [0.227, 0.651, 6.005], [0.451, 7.987, 6.846], [4.494, 1.259, 5.542], [7.006, 3.792, 11.979], [9.004, 10.223, 9.933], [8.442, 4.555, 9.977], [2.755, 8.319, 9.454], [1.279, 1.569, 9.891], [6.222, 7.633, 11.85], [8.563, 2.838, 6.082], [2.576, 0.538, 11.895], [8.208, 5.837, 6.053], [6.613, 1.917, 10.312], [2.876, 1.287, 7.629], [4.939, 1.739, 12.194], [8.455, 3.114, 7.696], [5.592, 3.574, 5.948], [1.428, 5.479, 12.385], [9.53, 8.482, 6.292], [0.432, 0.506, 7.621], [6.58, 5.996, 6.005], [1.726, 0.815, 5.343], [1.858, 7.65, 10.678], [4.114, 5.325, 6.939], [0.811, 6.047, 8.632], [7.326, 1.817, 5.667], [7.794, 7.692, 11.465], [4.605, 9.578, 12.197], [4.148, 0.504, 11.54], [4.732, 8.114, 11.553], [1.43, 6.865, 7.38], [6.588, 2.153, 12.064], [1.761, 5.754, 6.229], [8.269, 4.678, 11.571], [0.576, 4.115, 10.291], [8.563, 4.352, 5.397], [3.775, 6.92, 12.244], [5.712, 1.647, 7.781], [4.285, 8.187, 9.999], [5.797, 2.002, 6.21], [8.555, 8.97, 12.162], [2.737, 7.598, 8.01], [9.898, 2.016, 5.701], [8.333, 3.026, 20.844], [9.807, 10.026, 22.228], [4.452, 1.296, 18.7], [9.808, 3.026, 22.228], [1.969, 8.275, 21.125], [6.923, 8.253, 19.085], [0.603, 4.774, 22.596], [3.082, 6.525, 20.84], [4.295, 6.415, 16.91], [5.804, 6.527, 20.646], [8.662, 1.277, 22.657], [3.41, 4.776, 22.655], [8.331, 6.529, 20.844], [9.468, 6.714, 16.976], [5.631, 2.961, 18.459], [3.058, 8.136, 17.122], [0.602, 8.276, 22.599], [9.672, 8.331, 18.917], [5.802, 10.026, 20.647], [5.45, 9.991, 18.531], [4.221, 3.052, 16.951], [0.376, 6.568, 18.52], [0.556, 3.025, 20.64], [5.851, 1.275, 22.603], [3.085, 3.026, 20.84], [8.662, 8.278, 22.657], [4.556, 3.024, 22.23], [9.456, 9.754, 16.815], [7.22, 1.277, 21.132], [3.409, 1.276, 22.654], [3.342, 1.446, 15.173], [3.195, 7.918, 15.12], [7.221, 4.777, 21.13], [3.97, 9.973, 17.09], [5.577, 6.448, 18.56], [0.381, 10.03, 18.548], [0.553, 10.024, 20.641], [6.976, 4.688, 18.81], [0.554, 6.526, 20.642], [8.663, 4.778, 22.656], [8.188, 8.257, 17.534], [7.218, 8.277, 21.134], [1.972, 4.774, 21.125], [9.154, 1.267, 15.26], [2.95, 4.712, 17.306], [2.982, 1.304, 17.142], [1.75, 6.436, 17.052], [4.553, 10.025, 22.231], [1.727, 8.376, 18.829], [9.763, 4.873, 18.708], [1.702, 1.199, 18.962], [8.315, 5.034, 17.179], [1.97, 1.276, 21.124], [9.807, 6.526, 22.228], [6.702, 2.495, 16.59], [5.851, 4.775, 22.601], [9.128, 3.091, 17.119], [4.554, 6.524, 22.231], [5.806, 3.025, 20.646], [8.19, 1.159, 17.277], [1.732, 4.766, 19.004], [6.986, 1.333, 18.976], [3.409, 8.276, 22.652], [4.452, 8.159, 18.692], [0.602, 1.277, 22.596], [6.46, 2.369, 13.825], [4.426, 4.724, 18.757], [9.683, 1.184, 18.648], [0.237, 3.052, 18.503], [3.081, 10.026, 20.841], [8.331, 10.027, 20.844], [5.85, 8.276, 22.606], [6.935, 9.938, 17.119], [7.993, 4.786, 15.25], [4.668, 2.757, 14.922], [8.005, 2.94, 14.875], [1.633, 3.066, 17.054], [6.927, 6.678, 17.06], [7.887, 1.043, 12.198], [0.063, 10.271, 15.07], [1.414, 10.347, 16.721], [4.638, 6.496, 14.731]]}, "structure_after_r2SCAN": {"cell_angstrom": [10.5, 10.5, 28.0], "elements": "O O O Si O Si Si Si Si O O O Si O O Si O O Si O Si O O Si O Si O Si O Si O O O O O Si O O Si O Si O O O O O O Si O O O O O O O Si O Si Si Si Si O Si O O O O O Si O O O O Hf O Hf Hf O O O O O O O O O Hf Hf O O O Hf O Hf O O O O Hf O Hf O O O Hf O Hf Hf O O O O Hf Hf Hf O Hf Hf O Hf O O O Hf Hf Hf O O O Hf O Hf O O O O O O O O Hf O O O O O Sc Sc O O O Bi O Bi", "tags": "1010011110010111110000110000100011111101010100100001000111101011010101002212212212222111212111222221221121112122122111121111221212211121211112221111111111", "positions_angstrom": [[2.883, 5.299, 10.212], [8.64, 5.703, 7.623], [2.178, 9.785, 9.26], [5.654, 4.928, 6.814], [6.681, 10.021, 8.923], [5.972, 0.962, 9.244], [0.589, 4.144, 11.895], [2.506, 6.309, 11.44], [1.62, 4.81, 9.293], [6.353, 4.644, 8.26], [8.553, 8.902, 7.505], [1.168, 2.709, 12.344], [1.719, 0.686, 8.604], [9.553, 4.121, 12.332], [8.227, 6.239, 11.963], [9.194, 10.358, 11.47], [4.556, 0.625, 10.024], [10.722, 0.241, 11.855], [2.967, 1.622, 6.035], [2.766, 3.223, 5.724], [8.082, 9.222, 9.002], [2.188, 3.916, 8.093], [7.903, 7.835, 9.829], [1.34, 1.35, 11.482], [8.873, 7.211, 5.476], [7.969, 4.474, 8.47], [9.904, 9.843, 5.464], [2.728, 4.519, 6.678], [4.587, 3.99, 14.908], [0.227, 0.651, 6.005], [0.451, 7.987, 6.846], [4.494, 1.259, 5.542], [7.013, 3.731, 11.956], [9.116, 10.16, 9.855], [8.429, 4.571, 9.97], [2.788, 8.32, 9.46], [1.374, 1.612, 9.883], [6.264, 7.783, 11.88], [8.563, 2.838, 6.082], [2.754, 0.824, 11.996], [8.208, 5.837, 6.053], [6.786, 1.824, 10.336], [2.876, 1.287, 7.629], [5.274, 1.567, 12.373], [8.455, 3.114, 7.696], [5.592, 3.574, 5.948], [1.448, 5.468, 12.36], [9.53, 8.482, 6.292], [0.432, 0.506, 7.621], [6.58, 5.996, 6.005], [1.726, 0.815, 5.343], [1.904, 7.634, 10.68], [4.114, 5.325, 6.939], [0.811, 6.047, 8.632], [7.326, 1.817, 5.667], [7.817, 7.704, 11.442], [4.457, 9.532, 12.243], [4.284, 0.523, 11.619], [4.721, 8.086, 11.585], [1.43, 6.865, 7.38], [6.919, 2.049, 12.079], [1.761, 5.754, 6.229], [8.247, 4.669, 11.561], [0.583, 4.106, 10.276], [8.563, 4.352, 5.397], [3.844, 6.832, 12.206], [5.712, 1.647, 7.781], [4.319, 8.208, 10.008], [5.797, 2.002, 6.21], [8.718, 8.914, 12.093], [2.737, 7.598, 8.01], [9.898, 2.016, 5.701], [9.949, 2.219, 20.659], [11.423, 9.218, 22.044], [6.03, 0.532, 18.548], [11.425, 2.218, 22.044], [3.586, 7.468, 20.94], [8.547, 7.448, 18.853], [2.219, 3.966, 22.411], [4.699, 5.718, 20.656], [5.882, 5.652, 16.634], [7.42, 5.72, 20.462], [10.278, 0.469, 22.472], [5.027, 3.968, 22.47], [9.947, 5.721, 20.66], [11.084, 5.898, 16.749], [7.21, 2.139, 18.208], [4.597, 7.487, 16.982], [2.218, 7.468, 22.414], [11.246, 7.521, 18.699], [7.419, 9.218, 20.463], [7.13, 9.228, 18.328], [5.691, 2.125, 16.548], [1.96, 5.781, 18.348], [2.172, 2.217, 20.456], [7.467, 0.467, 22.419], [4.701, 2.218, 20.655], [10.278, 7.47, 22.472], [6.173, 2.217, 22.046], [11.124, 9.1, 16.617], [8.836, 0.469, 20.948], [5.026, 0.469, 22.469], [3.831, 0.644, 15.028], [4.683, 7.3, 14.946], [8.838, 3.969, 20.946], [5.701, 9.278, 16.828], [7.194, 5.667, 18.317], [1.93, 9.188, 18.396], [2.17, 9.217, 20.457], [8.559, 3.892, 18.589], [2.17, 5.718, 20.457], [10.279, 3.97, 22.471], [9.814, 7.479, 17.274], [8.834, 7.469, 20.949], [3.588, 3.966, 20.94], [10.544, 0.607, 15.03], [4.462, 3.937, 17.123], [4.486, 0.445, 17.116], [3.374, 5.706, 16.912], [6.17, 9.217, 22.047], [3.331, 7.554, 18.733], [11.323, 4.124, 18.568], [3.322, 0.361, 18.788], [9.923, 4.211, 16.98], [3.587, 0.468, 20.94], [11.423, 5.718, 22.043], [8.28, 1.654, 16.498], [7.467, 3.967, 22.416], [10.727, 2.292, 17.078], [6.17, 5.716, 22.046], [7.422, 2.217, 20.462], [9.86, 0.384, 17.082], [3.307, 4.015, 18.839], [8.575, 0.494, 18.782], [5.025, 7.468, 22.468], [6.063, 7.4, 18.443], [2.218, 0.469, 22.411], [7.076, 2.121, 13.808], [6.032, 3.888, 18.433], [11.308, 0.376, 18.517], [1.773, 2.293, 18.395], [4.698, 9.218, 20.656], [9.947, 9.219, 20.659], [7.466, 7.468, 22.421], [8.575, 9.143, 16.897], [9.587, 3.767, 15.079], [5.14, 2.09, 14.549], [8.975, 2.056, 14.639], [3.177, 2.29, 16.985], [8.547, 5.886, 16.833], [8.309, 1.044, 12.079], [1.905, 9.912, 14.925], [3.16, 9.189, 16.706], [5.837, 5.681, 14.514]]}, "run_times": ["melt and quench of 2 cells with the learned potential PET-MAD, 64 runs (154 atoms): 2,175 to 4,203 s each on 4 vCPUs (AMD EPYC, Intel Xeon).", "r²SCAN relaxation, 128 runs (154 atoms): 75 to 1,168 s each on 16 vCPUs (AMD EPYC, Intel Xeon).", "HSE06 single point, 4 runs (154 atoms): 345 to 671 s each on 16 vCPUs (AMD EPYC, Intel Xeon)."]}